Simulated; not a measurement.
{"formula": "BaAgFeF7", "space_group": "Cc", "property": "refractive index and optical absorption", "method": {"name": "r²SCAN+U by independent particles, moved to HSE06's gap, without excitons, local fields, phonons or spin–orbit coupling", "program": "dft", "known_error": "We have no test on magnets, and in our tests on 54 other crystals with direct gaps over 1.2 eV, it missed the refractive index measured below the gap by 3% on average."}, "notes": ["The onsets share the error of HSE06's gap. In our tests on 44 magnetic insulators of 3d metals, HSE06 missed the measured gap, mostly an edge of absorption, by 0.7 eV on average, and was usually too wide.", "The remaining notes are on the crystal's structure and ground state.", "r²SCAN+U can choose the wrong magnetic order, or give one to a crystal that really has none."], "caution": "Some of these results are doubtful; see the notes after them.", "structure": {"cell": {"a": 10.992, "b": 10.439, "c": 5.731, "beta": 118.89}, "sites": [["Ag", "4a", 0, 0.088, 0], ["Ba", "4a", 0.1843, 0.3223, 0.6412], ["Fe", "4a", 0.3755, 0.1122, 0.2652], ["F", "4a", 0.0559, 0.4578, 0.9044], ["F", "4a", 0.0804, 0.0882, 0.4799], ["F", "4a", 0.188, 0.188, 0.0879], ["F", "4a", 0.316, 0.0087, 0.9438], ["F", "4a", 0.3187, 0.4859, 0.4728], ["F", "4a", 0.4248, 0.2284, 0.5658], ["F", "4a", 0.4237, 0.2432, 0.0918]], "relaxed_in": "r²SCAN+U (U = 2.5 eV on Fe)", "starting_structure": "a calculated one from the Open Quantum Materials Database"}, "values": {"refractive_index_at_long_wavelengths": 1.62, "electronic_permittivity": 2.64, "refractive_index_at_589_nm": 1.65, "refractive_index_at_589_nm_by_polarisation": {"nearly perpendicular to the ab plane": 1.56, "along b": 1.69, "at 5° from a": 1.71}, "birefringence_at_long_wavelengths": 0.117, "birefringence_at_589_nm": 0.141, "abbe_number": 27, "onset_of_direct_absorption_at_1_per_μm_eV": 3.18, "onset_above_band_gap_eV": 0.06, "onset_of_direct_absorption_at_10_per_μm_eV": 4.7, "direct_absorption_at_589_nm_per_μm": 0, "efficiency_of_an_ideal_solar_cell_0.5_μm_thick_by_direct_absorption_percent": 1.5}, "ground_state": {"method": "r²SCAN+U", "program": "dft", "energy_above_hull_meV_per_atom": 24, "magnetic_order": "antiferromagnetic"}, "notes_on_the_results": {"notes": ["Every transition is moved up by 1.75 eV, which makes the least direct gap 3.13 eV, as in HSE06. That is also its band gap, to within 0.02 eV.", "The transition across r²SCAN+U's least direct gap is forbidden or nearly so: its Kane energy 2|p|²/m is under 0.01 eV. No transition at that point up to 3.0 eV higher has a mean Kane energy of 1 eV.", "Some polarisation reaches 1 per μm at 3.16 eV, and each has done so by 3.49 eV. But they don't all reach it at once until 4.41 eV.", "Up to 10 eV, the mean ε₂, smoothed, has 6 peaks, of which the lowest in energy and the most prominent are 0.61 at 4.7 eV, 2.5 at 5.9 eV, 1.1 at 7.4 eV and 0.97 at 8.4 eV.", "Sunlight (AM1.5G) offers 1.3 mA/cm² above the band gap of 3.13 eV, of which a film 500 nm thick on a mirror, with no reflection at its front, absorbs 0.6. With only the radiative loss of a perfect absorber with that gap, a film's efficiency would be 1.5%. That is as uncertain as the absorption near the edge.", "The shift exceeds the gap that it corrects, so the strength of the absorption near the edge is uncertain. Where that absorption is strong, the index is uncertain too, even at long wavelengths. In a magnet one shift for all transitions is crude, and those within an ion's own shell, which colour many such crystals, are missing.", "The remaining notes are on the crystal's structure and ground state.", "The crystal's relaxation moved far from the starting structure.", "The crystal has moments on Ag, which has no U, and in our tests on such compounds the gap in r²SCAN+U was typically a third of HSE06's."]}, "run_times": {"this_property": ["HSE06 single point with band energies (40 atoms, 12 k-points, bands at 6 k-points, spin-polarised): 2.1 min on 32 vCPUs (AMD EPYC).", "r²SCAN+U single point with independent-particle optics, 2 runs (40 atoms, 72 k-points, spin-polarised): 3.7 min (1 k-point for the optics, 92 empty bands) and 90 min (162 empty bands) on 16 vCPUs (AMD EPYC).", "Together these used 26 vCPU-hours."]}}